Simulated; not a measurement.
{"formula": "Ca2Au9Sn", "space_group": "R-3m", "property": "Mössbauer parameters", "of": {"nucleus": "119Sn"}, "method": {"name": "r²SCAN", "program": "dft", "known_error": "In our tests its isomer shifts missed 27 measured ones by 0.12 mm/s on average, and its splittings were typically a quarter off, and too large for tin(II)."}, "notes": ["The parameters are for atoms at rest. Velocities are for the γ ray of 23.87 keV. The splitting has the sign of eQVzz, for the excited level's tabulated quadrupole moment Q of −132 mb (Stone, IAEA, INDC(NDS)-0833, 2021).", "The isomer shift is against CaSnO₃ or SnO₂, from the density at the nucleus by a straight line that is fitted to the measured shifts of 27 sites. How well it ranks similar crystals hasn't been tested.", "Spin–orbit coupling is left out, which can move the gradients at and beside Au and Sn. In our tests it moved some heavy elements' by next to nothing, and Bi's in Bi₂Se₃ by over half."], "values": {"sites": {"Sn": {"isomer_shift_mm_per_s": 3.21, "quadrupole_splitting_mm_per_s": 0.84, "Vzz_1e21_V_per_m2": -10.1, "asymmetry": 0, "Vzz_axis": "along c"}}}, "structure": {"cell": {"a": 5.618, "c": 27.42}, "sites": [["Ca", "6c", 0, 0, 0.364], ["Au", "3a", 0, 0, 0], ["Au", "6c", 0, 0, 0.1669], ["Au", "18h", 0.164, 0.836, 0.7475], ["Sn", "3b", 0, 0, 0.5]], "relaxed_in": "r²SCAN", "starting_structure": "a calculated one from the Alexandria database"}, "ground_state": {"method": "r²SCAN", "program": "dft", "energy_above_hull_meV_per_atom": 101, "magnetic_order": "none"}, "notes_on_the_results": {"notes": ["By Löwdin's projections, Sn's valence shell holds 1.88 s and 2.69 p electrons, of which the p orbital along the axis of Vzz holds 1.00 electrons, and the two across it 0.85 each on average. These counts move charge from anions to cations, so they compare only between sites with like neighbours, and to about 0.03 electron. In our tests an imbalance of under 0.2 electron followed the gradient poorly. In a few test crystals an s electron was worth about +3.6 mm/s of shift, and a p electron −0.4."]}, "run_times": {"this_property": ["r²SCAN single point with electric field gradients (12 atoms, 864 k-points): 18 s on 16 vCPUs (Intel Xeon).", "r²SCAN single point with electric field gradients (12 atoms, 392 k-points): 44 s on 4 vCPUs (Intel Xeon).", "r²SCAN single point (12 atoms, 392 k-points): 61 s on 4 vCPUs (Intel Xeon).", "Together these used 12 vCPU-minutes."]}}